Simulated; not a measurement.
{"formula": "LiI", "space_group": "Fm-3m", "property": "the optical frequencies, with the atoms that move in each", "method": {"name": "lattice dynamics at Γ, starting from the crystal as relaxed in r²SCAN+D4", "program": "our DFT code", "run_in": "r²SCAN+D4", "as_run": ["Our DFT code calculated the vibrations at Γ from displacements in r²SCAN+D4, for the relaxed crystal."], "in_general": "The harmonic frequencies at the zone centre of the primitive cell are calculated in the ground state's own method and magnetic order, for a metal or an insulator. They leave out the longitudinal shift, anharmonicity and the rest of the zone, so they can't show that a crystal is stable. Against 15 or more crystals' measurements, r²SCAN's and HSE06's highest frequency was typically 2 or 3% off, more if soft. Our DFT code gives the force constants, or VASP the forces on displaced atoms, from which our own scripts take them. The scripts impose the crystal's symmetry and the acoustic sum rule, and find the modes."}, "notes": ["Our DFT code calculated the vibrations at Γ from displacements in r²SCAN+D4, for the relaxed crystal."], "values": {"lowest_optical_vibration_at_Γ_in_cm⁻¹": 134, "highest_vibration_at_Γ_without_the_longitudinal_shift_in_cm⁻¹": 134}, "structure": {"cell": {"a": 5.985}, "sites": [["Li", "4a", 0, 0, 0], ["I", "4b", 0.5, 0.5, 0.5]], "relaxed_in": "r²SCAN+D4", "starting_structure": "a measured one from the Crystallography Open Database"}, "notes_on_the_results": {"notes": ["Optical vibrations at Γ in cm⁻¹: 134 (×3). Its kinetic energy is 95% Li. In a polar crystal these are the transverse frequencies.", "Each element's frequency in cm⁻¹, if one of its atoms moved in every primitive cell, all in step, with the other atoms held, as a root mean square over sites and directions: Li 130 and I 31. The root mean square of all the frequencies at Γ, with the three acoustic ones as zero, is 95 cm⁻¹."]}, "run_times": {"this_calculation": ["Our DFT code, r²SCAN+D4 finite-difference Γ-point phonons with their ground state (2 atoms, 6×6×6 k-mesh): 7 s on 4 vCPUs (Intel Xeon)."]}}